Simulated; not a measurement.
{"formula": "BaSrRh2N2", "space_group": "P-4m2", "property": "electric field gradients and quadrupole couplings", "method": {"name": "r²SCAN", "program": "dft", "known_error": "In our tests on 74 crystals, 83 quadrupole couplings of various elements lay typically 10% from the measured ones, and within 25% four times in five, though small ones can be far off."}, "notes": ["The gradients are for atoms at rest. Vzz is the tensor's principal value of largest size. A coupling is the size of eQVzz/h, for the isotope's tabulated quadrupole moment Q (Stone, IAEA, INDC(NDS)-0833, 2021)."], "caution": "Some of these results are doubtful; see the notes after them.", "values": {"sites": {"Ba": {"Vzz_1e21_V_per_m2": -15.3, "asymmetry": 0.0, "isotope": "137Ba", "quadrupole_coupling_size_MHz": 87.1, "highest_NQR_line_MHz": 43.6}, "Sr": {"Vzz_1e21_V_per_m2": -4.16, "asymmetry": 0.0, "isotope": "87Sr", "quadrupole_coupling_size_MHz": 30.7, "highest_NQR_line_MHz": 5.11}, "Rh": {"Vzz_1e21_V_per_m2": -14.4, "asymmetry": 0.09}, "N": {"Vzz_1e21_V_per_m2": -4.86, "asymmetry": 0.01, "Vzz_axis": "at right angles to c (towards a neighbouring Rh)", "isotope": "14N", "quadrupole_coupling_size_MHz": 2.4, "highest_NQR_line_MHz": 1.81}}}, "structure": {"cell": {"a": 3.781, "c": 8.177}, "sites": [["Ba", "1a", 0, 0, 0], ["Sr", "1d", 0, 0, 0.5], ["Rh", "2f", 0.5, 0.5, 0.2664], ["N", "2g", 0, 0.5, 0.2654]], "relaxed_in": "r²SCAN", "starting_structure": "a calculated one from the Open Quantum Materials Database"}, "ground_state": {"method": "r²SCAN", "program": "dft", "energy_above_hull_meV_per_atom": 15, "magnetic_order": "none"}, "notes_on_the_results": {"notes": ["Among the atoms of N, Vzz lies along 2 different directions.", "By Löwdin's projections, N's p orbital along the axis of Vzz holds 1.46 electrons, and the two across it 1.30 each on average. These counts move charge from anions to cations, so they compare only between sites with like neighbours, and to about 0.03 electron. In our tests an imbalance of under 0.2 electron followed the gradient poorly.", "At Ba, Sr and Rh, a coarser mesh of k-points may change the gradient by up to a quarter, or by 0.04 × 10²¹ V/m² where it is small."]}, "run_times": {"this_property": ["r²SCAN single point with electric field gradients (6 atoms, 3,150 k-points): 9 s on 16 vCPUs (AMD EPYC).", "r²SCAN single point with electric field gradients (6 atoms, 1,568 k-points): 34 s on 4 vCPUs (AMD EPYC).", "r²SCAN single point (6 atoms, 726 k-points): 22 s on 4 vCPUs (AMD EPYC).", "Together these used 6.1 vCPU-minutes."]}}